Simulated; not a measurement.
{"formula": "Rb4AuCl3", "space_group": "Cmmm", "property": "orbital make-up of the electronic states", "method": {"name": "r²SCAN+rVV10, with Löwdin's projections of the states", "program": "our DFT code", "known_error": "In our tests on 61 crystals, our DFT code and VASP agreed within 0.05 eV on a centre and 1 point on a share nine times in ten, but another choice of orbitals often changes a share by 10 to 60% of itself, and typically moves a centre by 0.1 eV, or by 0.3 for an early metal's d and 0.7 for a metal's p."}, "notes": ["Our DFT code projects the states on free atoms' orbitals, made orthogonal by Löwdin's method, and our own script averages over energy, so counts and shares are approximate.", "A shell's centre is the mean energy of the middle 80% of its filled states, over all its element's atoms, and its marks are the means around their 10% and 90% points. Its count includes its share of the bonds, so a formally empty shell has one too.", "Energies are from the valence-band top, and states are counted down to −12 eV, or −17 for Rb 4p and Cl 3p. A shell may have gaps between its marks, so its centre is a mean and needn't be a level. Weight in a distant band can pull a mark far out, and the centre too.", "The shares of the highest filled and the lowest empty state are means over any states that are degenerate with them. Those within 0.3 eV can differ, since a flatter band nearby can outweigh that state.", "These states are calculated without spin–orbit coupling, which would split Au 5d and Rb 4p.", "The remaining notes are on the crystal's structure and ground state.", "In our tests on compounds of Rh, Ir, Pd, Pt or Au with oxygen or a halogen, the gap in r²SCAN+rVV10 was typically 30 to 50% narrower than HSE06's, which may itself be too wide.", "With spin–orbit coupling a gap in r²SCAN+rVV10 is usually too narrow, so it needn't be nearer the real one than the gap without."], "caution": "Some of these results are doubtful; see the notes after them.", "structure": {"cell": {"a": 9.409, "b": 13.249, "c": 4.661}, "sites": [["Rb", "4g", 0.2405, 0, 0], ["Rb", "4j", 0, 0.2457, 0.5], ["Au", "2c", 0.5, 0, 0.5], ["Cl", "2d", 0, 0, 0.5], ["Cl", "4e", 0.25, 0.25, 0]], "relaxed_in": "r²SCAN+rVV10", "starting_structure": "a calculated one from the Alexandria database"}, "values": {"filled_shells": {"Rb 4p": {"electrons_per_atom": 6.0, "centre_eV": -9.69, "lower_mark_eV": -9.8, "upper_mark_eV": -9.6}, "Au 5d": {"electrons_per_atom": 10.0, "centre_eV": -1.12, "lower_mark_eV": -1.2, "upper_mark_eV": -1.1}, "Cl 3p": {"electrons_per_atom": 5.8, "centre_eV": -1.82, "lower_mark_eV": -2.1, "upper_mark_eV": -1.6}}, "shares_within_0.3_eV_of_the_valence_band_top_percent": {"Cl 3p": 4, "Au 5d": 1, "the rest": 95}, "shares_within_0.3_eV_of_the_conduction_band_bottom_percent": {"Cl 3p": 3, "the rest": 97}, "shares_of_the_highest_filled_state_percent": {"Cl 3p": 2, "Au 5d": 2, "the rest": 96}, "shares_of_the_lowest_empty_state_percent": {"Cl 3p": 2, "the rest": 98}}, "ground_state": {"method": "r²SCAN+rVV10", "program": "our DFT code", "energy_above_hull_meV_per_atom": 39, "magnetic_order": "none"}, "notes_on_the_results": {"notes": ["The highest energy at which Rb 4p holds most of the states is −9.58 eV, and the next band begins 7.35 eV above that.", "The rest of the states lies in shells that aren't named, such as most elements' outer s, or in no orbital, as between the atoms. At the valence-band top and conduction-band bottom it is so large that the named shells are a poor description. Most metals' empty p shells aren't projected on, so their neighbours' counts and shares take in part of that weight."]}, "run_times": {"this_property": ["Our DFT code, r²SCAN+rVV10 single point with density of states (8 atoms, 96 k-points, 768-point k-mesh for the density of states): 27 s on 16 vCPUs (Intel Xeon)."]}}